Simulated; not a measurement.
{"formula": "NiPtF6", "space_group": "Fm-3m", "property": "altermagnetism and spin splitting", "method": {"name": "r²SCAN+U (U = 2.4 eV on Ni)", "program": "dft", "known_error": "Its classing of a given order agreed with a second analysis for all 137 antiferromagnets in our tests, so it is as sure as the calculated order and structure."}, "notes": ["In the calculated order, spins are opposed in half of the Ni–Ni pairs at 5.55 Å and in all at 7.84 Å. The real crystal's pattern can be another.", "The values leave out spin–orbit coupling.", "The remaining notes are on the crystal's structure and ground state.", "In our tests on five chlorides and bromides, the gap in r²SCAN with a U was up to 1.5 eV too narrow. We have tested no fluoride, whose gap may be several eV too narrow.", "With spin–orbit coupling a gap in r²SCAN+U is usually too narrow, so it needn't be nearer the real one than the gap without.", "r²SCAN+U can choose the wrong magnetic order, or give one to a crystal that really has none."], "caution": "The crystal's structure or ground state is in some doubt; see the notes after the results.", "structure": {"cell": {"a": 7.844}, "sites": [["Ni", "4a", 0, 0, 0], ["Pt", "4b", 0.5, 0.5, 0.5], ["F", "24e", 0.2531, 0, 0]], "relaxed_in": "r²SCAN+U (U = 2.4 eV on Ni)", "starting_structure": "a calculated one from the Alexandria database"}, "values": {"is_altermagnet": false, "largest_spin_moment_within_a_sphere_μB": 1.74}, "ground_state": {"method": "r²SCAN+U", "program": "dft", "energy_above_hull_meV_per_atom": 91, "magnetic_order": "antiferromagnetic"}, "notes_on_the_results": {"notes": ["It isn't an altermagnet, since a translation takes one spin's atoms to the other's, which makes the two spins' bands the same at every k-point. None of the orders that were searched is one.", "The remaining notes are on the crystal's structure and ground state.", "The crystal lies 91 meV per atom above another structure of this formula, a measured one (COD 1536617) in space group R-3."]}}